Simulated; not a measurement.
{"formula": "CaZnOS", "space_group": "P6_3mc", "property": "point defect", "of": {"defect": "Zn vacancy"}, "method": {"name": "HSE06 supercell at one k-point, with the atoms held where r²SCAN left them after a search in PBEsol, and corrected for its size", "program": "VASP 6.6.1, with our DFT code for the band gap and the permittivities, and pydefect 0.10.1 for the correction", "known_error": "This sort of defect wasn't checked systematically, but donors' levels deeper than 0.1 eV were 0.3 eV from measured ones on average, and anion vacancies' 0.5 eV; it binds localised holes less deeply than our study in r²SCAN, by up to 2 eV in the widest gaps."}, "notes": ["The remaining notes are on the crystal's structure and ground state.", "The gap in r²SCAN is typically 20 to 30% too narrow, by our tests."], "caution": "Some of these results are doubtful; see the notes after them.", "values": {"host_band_gap_eV": 4.04, "stable_charges": [4, 2, 0, -2], "further_charges_may_be_stable": true, "transition_levels": [{"charges": "+4/+2", "above_valence_band_eV": 0.26, "below_conduction_band_eV": 3.78}, {"charges": "+2/0", "above_valence_band_eV": 0.9, "below_conduction_band_eV": 3.14}, {"charges": "0/-2", "above_valence_band_eV": 1.56, "below_conduction_band_eV": 2.48}]}, "structure": {"cell": {"a": 3.75, "c": 11.333}, "sites": [["Ca", "2b", "1/3", "2/3", 0], ["Zn", "2a", 0, 0, 0.229], ["O", "2a", 0, 0, 0.0616], ["S", "2b", "1/3", "2/3", 0.3107]], "relaxed_in": "r²SCAN", "starting_structure": "a calculated one from the Materials Project"}, "ground_state": {"method": "r²SCAN", "program": "our DFT code", "energy_above_hull_meV_per_atom": 5, "magnetic_order": "none"}, "notes_on_the_results": {"notes": ["Charges from +4 to −2 were calculated, in a supercell of 56 atoms whose images lie 9.9 Å apart. There, at one mean-value k-point, away from Γ, VASP relaxed 27 defect structures with PBEsol, and then, with r²SCAN, the best at each charge that the defect held. A relaxation stops, often at its first step in the second functional, once it is predicted to gain under 4 meV more in the first or 8 meV in the second, and that gain is counted. One that runs out of steps may have up to 50 meV left. The size correction (after Kumagai and Oba) uses a static permittivity of 10.3.", "VASP then ran HSE06 on eight of the defect's structures and on the perfect cell, with the atoms held. Those are the states that were stable in r²SCAN or might become so, and the hybrid hasn't tested any other charge. The valence-band top is the perfect cell's highest level, moved by r²SCAN's step from its k-point to the true top, and the gap of 4.0 eV is HSE06's by our DFT code.", "As the Fermi level rises through the gap, the defect's charge goes from +4 to +2, then 0, then −2. (+4/+2) lies 0.26 eV above the valence-band top and 3.78 eV below the conduction-band bottom. It takes more than one electron at once, but there the charge +3 lies 0.01 eV higher, so near that a negative U isn't shown. (+2/0) lies 0.90 eV above the valence-band top and 3.14 eV below the conduction-band bottom. It takes more than one electron at once (negative U), and there the charge +1 lies 0.63 eV higher. (0/−2) lies 1.56 eV above the valence-band top and 2.48 eV below the conduction-band bottom. It takes more than one electron at once (negative U), and there the charge −1 lies 0.24 eV higher.", "Counting from the valence-band top, the study from r²SCAN's energies, in the same gap, has (+4/+3) at 0.07 eV; (+3/+2) at 0.30 eV; (+2/0) at 0.77 eV; (0/−1) unsettled at 1.12 eV; (−1/−2) at 1.71 eV. That study's energy at a charge of −1 isn't plain r²SCAN's, whose self-interaction tends to spread a carrier. The trapped hole's energy is taken from its orbital, as calculated in the same structure without that carrier.", "At a charge of −2, its nearest O (at first 1.90 Å away) moves about 0.25 Å outwards. At a charge of 0, one S atom nearby moves 1.0 Å towards the site, and then has 1 O at 1.69 Å. At a charge of +2, one S atom nearby moves 2.0 Å, into the empty site, and then has 1 O at 1.63 Å and 1 S at 2.08 Å. At a charge of +4, one S atom nearby moves 2.3 Å, into the empty site, and then has 1 O at 1.54 Å and 2 S at 2.08 Å.", "With self-interaction taken out, the study in r²SCAN traps a hole 1.71 eV from the valence-band top, at a charge of −1. Methods can differ by half an eV or more on such a carrier, even on one structure.", "At a charge of 0 or above, the vacancy's holes can bond the anions around it in many ways. So further starting structures brought those anions together, or moved one towards the empty site. The most promising new structures, if any, were also relaxed in r²SCAN, and count where it finds them clearly lower. A still lower one isn't ruled out. That near the valence-band top, and at so high a charge, (+4/+2) may not lie in the gap at all, given the error of the correction for the cell's size.", "At a charge of +4 it has in effect become S on Zn's site beside a vacancy of S. No barrier to that change was calculated, so a plain vacancy may persist, with other levels. Only the nearest neighbours are listed, so longer bonds may be left out.", "HSE06 often makes so wide a gap too narrow, by a few tenths of an eV or, in the widest, by over 2 eV, so levels may lie further from one edge or both than is given, and one just inside the true gap may be missed."]}, "run_times": {"this_property": ["Our DFT code, r²SCAN single point (8 atoms, 72 k-points): 8 s on 4 vCPUs (Intel Xeon Platinum 8223CL).", "Our DFT code, HSE06 single point (8 atoms, 50 k-points): 16 s on 16 vCPUs (Intel Xeon).", "Our DFT code, r²SCAN single point with band energies (8 atoms, 192 k-points, bands at 4 k-points): 11 s on 4 vCPUs (Intel Xeon).", "Our DFT code, r²SCAN DFPT Γ-point phonons, permittivity and Born charges with their ground state (8 atoms, 72 k-points, further k-points of its own for the field's response): 42 s on 4 vCPUs (AMD EPYC).", "pydefect, finite-size charge corrections, 43 runs: 2 to 5 s each on 4 vCPUs, summing to 2.1 min.", "Its runs, timed or not, include those on the perfect crystal, and the semilocal search for the defect's structures."]}}